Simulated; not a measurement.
{"formula": "Ti2Fe2CoIrAl2", "space_group": "P-4m2", "property": "relaxed structure and formation energy", "method": {"name": "r²SCAN", "program": "dft", "known_error": "On alloys and other crystals with few anions or none in our tests, it missed measured formation enthalpies by 0.05 eV per atom and volumes by 1.5% on average. Its competing phases and elements may have used any of our builds. Put on one zero, their energies agreed within 0.13 meV per atom in nine of ten, but about one magnetic run in fifty ended in another state."}, "notes": ["A learned potential took the relaxation's first steps, and DFT finished it. No distortion of lower symmetry was looked for, except any that an order of spins or orbitals brings, so the crystal may be unstable against one.", "The values with spin–orbit coupling rest on a further run, with no atom moved. All the others leave it out.", "The hull is built from a list of measured and predicted phases of these elements, in the same method. Most of those were relaxed by a learned potential and then loosely by DFT, which in a few left the potential's cell as it was.", "In our tests the cohesive energies of 22 transition metals missed by 0.4 eV per atom on average, and a compound carries its elements' errors in proportion.", "A label such as Fe1 counts that element's sites, in the structure's order.", "Our list of phases has no other structure of this formula, so none was compared.", "r²SCAN puts the magnetic metals Cr, Fe and Co too low in energy beside many of their compounds, so one that has been made can seem unstable, most of all where that element is among its competing phases. In our tests, the formation energies of CoSb, Co₂P, Zr₂Co, HfCo₂, FeGe, FeSi and Cr₃Si lay about 0.1 to 0.2 eV per atom above measured ones, but those of Pt's alloys with Cr or Fe (CrPt₃, FePt, FePt₃ and Fe₃Pt) lay about as far below.", "In an intermetallic compound, boride, carbide or silicide of a transition metal, the gap in r²SCAN can be too wide as well as too narrow."], "caution": "Some of these results are doubtful; see the notes after them.", "structure": {"cell": {"a": 4.141, "c": 5.865}, "sites": [["Ti", "2g", 0, 0.5, 0.2421], ["Fe", "1a", 0, 0, 0], ["Fe", "1c", 0.5, 0.5, 0.5], ["Co", "1b", 0.5, 0.5, 0], ["Ir", "1d", 0, 0, 0.5], ["Al", "2g", 0, 0.5, 0.7546]], "relaxed_in": "r²SCAN", "before_relaxation": {"source": "a calculated one from the Open Quantum Materials Database", "space_group": "P-4m2", "cell": {"a": 4.167, "c": 5.896}, "sites": [["Ti", "2g", 0, 0.5, 0.2424], ["Fe", "1a", 0, 0, 0], ["Fe", "1c", 0.5, 0.5, 0.5], ["Co", "1b", 0.5, 0.5, 0], ["Ir", "1d", 0, 0, 0.5], ["Al", "2g", 0, 0.5, 0.7552]]}}, "values": {"formation_energy_eV_per_atom": -0.617, "energy_above_hull_meV_per_atom": 11, "cohesive_energy_eV_per_atom": 5.33, "band_gap_eV": 0.21, "gap_is_direct": false, "least_direct_gap_eV": 0.24, "density_g_per_cm3": 8.46, "volume_Å3_per_atom": 12.57, "magnetic_order": "none", "formation_energy_with_spin_orbit_eV_per_atom": -0.615, "band_gap_with_spin_orbit_eV": 0.18, "least_direct_gap_with_spin_orbit_eV": 0.22, "dimensions_of_bonding": 3, "is_polar": false, "nearest_neighbours_Å": {"Ti–Co": 2.51, "Ti–Fe": 2.51, "Fe–Al": 2.52, "Ir–Al": 2.55}, "neighbours": {"Ti": "4 Fe (2 at 2.51 and 2 at 2.56 Å), 2 Co at 2.51 Å, 2 Ir at 2.56 Å and 6 Al (1 at 2.86, 4 at 2.93 and 1 at 3.01 Å)", "Fe1": "4 Ti at 2.51 Å, 4 Al at 2.52 Å, 4 Co at 2.93 Å and 2 Ir at 2.93 Å", "Fe2": "4 Al at 2.55 Å, 4 Ti at 2.56 Å, 4 Ir at 2.93 Å and 2 Co at 2.93 Å", "Co": "4 Ti at 2.51 Å, 4 Al at 2.52 Å and 6 Fe at 2.93 Å", "Ir": "4 Al at 2.55 Å, 4 Ti at 2.56 Å and 6 Fe at 2.93 Å", "Al": "4 Fe (2 at 2.52 and 2 at 2.55 Å), 2 Co at 2.52 Å, 2 Ir at 2.55 Å and 6 Ti (1 at 2.86, 4 at 2.93 and 1 at 3.01 Å)"}, "lowest_mixture_of_other_formulas": [{"formula": "TiFeCoAl", "space_group": "F-43m", "share_of_atoms": 0.5, "formation_energy_eV_per_atom": -0.467, "structure_is_from": "the Materials Project"}, {"formula": "TiFeIrAl", "space_group": "F-43m", "share_of_atoms": 0.5, "formation_energy_eV_per_atom": -0.789, "structure_is_from": "Alexandria"}], "energy_above_that_mixture_meV_per_atom": 11}, "notes_on_the_results": {"notes": ["With a gap as narrow as this crystal's, r²SCAN can put the wrong valley lowest, as it does in Ge.", "The formation energy is relative to ω-Ti (lower in r²SCAN than its usual form), ferromagnetic bcc Fe, ferromagnetic fcc Co (lower in r²SCAN than its usual form), fcc Ir and fcc Al.", "No lower state came from starting with parallel or opposed spins.", "The band gap is indirect, from Γ to Z. The least direct gap lies at Γ.", "Spin–orbit coupling changes the gap by at most a third, and on average narrows the direct gaps by under a third of the least one, so the bands are taken not to be inverted by it."]}, "run_times": {"relaxation_and_ground_state": ["The learned potential PET-OMat, first guess at the structure, which DFT may not use (8 atoms): 9 s on 4 vCPUs (AMD EPYC).", "r²SCAN single point, 16 runs: from 6 s (8 atoms, 192 k-points, light settings) to 46 s (16 atoms, 128 k-points, spin-polarised, light settings) on 4 vCPUs (AMD EPYC), summing to 4.3 min.", "r²SCAN single point, 2 runs (16 atoms, spin-polarised, light settings): 13 s (200 k-points) and 25 s (196 k-points) on 16 vCPUs (AMD EPYC).", "r²SCAN relaxation (8 atoms, 245 k-points, 5 steps): 11 s on 4 vCPUs (AMD EPYC).", "r²SCAN relaxation, 5 runs: from 11 s (16 atoms, 5×5×5 k-mesh, 4 steps) to 89 s (16 atoms, 180 k-points, spin-polarised, 9 steps) on 16 vCPUs (AMD EPYC), summing to 4.0 min.", "r²SCAN single point, 3 runs (8 atoms, spin-polarised, light settings): from 52 s (400 k-points) to 66 s (392 k-points) on 4 vCPUs (AMD EPYC), summing to 3.0 min.", "r²SCAN single point (16 atoms, 200 k-points, spin-polarised, light settings): 85 s on 16 vCPUs (AMD EPYC).", "r²SCAN single point with band energies, 2 runs (8 atoms, 216 k-points): 7 s (bands at 26 k-points) and 13 s (bands at 138 k-points) on 4 vCPUs (AMD EPYC).", "r²SCAN+SOC single point with band energies (8 atoms, 108 k-points, bands at 11 k-points): 15 s on 4 vCPUs (AMD EPYC).", "r²SCAN+SOC single point with band energies (8 atoms, 108 k-points, with a search for the band edges over many further k-points): 9 s on 16 vCPUs (AMD EPYC).", "Together these used 2.2 vCPU-hours."]}}